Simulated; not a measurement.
{"formula": "TiOI", "space_group": "Pmmn", "property": "magnetic ground state among collinear orders", "method": {"name": "r²SCAN+U+rVV10 (U = 1.4 eV on Ti)", "program": "dft", "known_error": "On oxides and halides with a U in our tests, it told rightly whether a magnet has a net moment or is an antiferromagnet in 158 of 184, missed measured ordered moments by 0.3 μB on average, and gave an order to 10 of 11 that really have none. Its competing phases and elements may have used any of our builds. Put on one zero, their energies agreed within 0.13 meV per atom in nine of ten, but about one magnetic run in fifty ended in another state."}, "notes": ["The moments are spins alone, and a site's is that within a sphere whose radius is about 0.4 of its atom's shortest bond.", "The values with spin–orbit coupling rest on a further run, with no atom moved and the spins started along c. All the others leave it out.", "A U can give moments to a compound with one d electron that really has none, as it does the metal SrVO₃, and VO₂, whose ions really pair."], "caution": "Some of these results are doubtful; see the notes after them.", "structure": {"origin_choice": 2, "cell": {"a": 3.717, "b": 3.813, "c": 9.16}, "sites": [["Ti", "2a", 0.25, 0.25, 0.0971], ["O", "2b", 0.25, 0.75, 0.0431], ["I", "2b", 0.25, 0.75, 0.6776]], "relaxed_in": "r²SCAN+U+rVV10 (U = 1.4 eV on Ti)", "starting_structure": "a calculated one from the Open Quantum Materials Database"}, "values": {"magnetic_order": "ferromagnetic", "kind_of_order_is_decided_in_this_method": false, "net_moment_μB_per_formula_unit": 1.0, "magnetisation_T": 0.18, "site_moments_μB": {"Ti": 0.7}, "with_spin_orbit": {"sizes_of_spin_moments_μB": {"Ti": 0.7}, "net_spin_moment_μB_per_formula_unit": 1.0}, "without_it_on_the_same_k_points": {"sizes_of_spin_moments_μB": {"Ti": 0.7}, "net_spin_moment_μB_per_formula_unit": 1.0}, "list_of_orders": [{"order": "spins opposed in none of the Ti–Ti pairs at 3.20 Å, none at 3.81 Å and all at 7.85 Å", "energy_meV_per_magnetic_atom": -531}, {"order": "spins opposed in 1/4 of the Ti–Ti pairs at 3.20 Å, half at 3.81 Å and 3/4 at 7.85 Å", "energy_meV_per_magnetic_atom": -530}, {"order": "spins opposed in 1/4 of the Ti–Ti pairs at 3.20 Å, half at 3.81 Å and 1/4 at 7.85 Å", "energy_meV_per_magnetic_atom": -530}, {"order": "spins opposed in half of the Ti–Ti pairs at 3.20 Å, none at 3.81 Å and half at 7.85 Å", "energy_meV_per_magnetic_atom": -530}, {"order": "spins opposed in half of the Ti–Ti pairs at 3.20 Å, all at 3.81 Å and half at 7.85 Å", "energy_meV_per_magnetic_atom": -528}, {"order": "parallel spins", "energy_meV_per_magnetic_atom": 0}]}, "ground_state": {"method": "r²SCAN+U+rVV10", "program": "dft", "energy_above_hull_meV_per_atom": 16}, "notes_on_the_results": {"notes": ["By their coarse meshes of k-points, the list's energies can be several meV off.", "The magnetic order is undecided, since the lowest states are too close to rank with confidence. One of them has opposed spins and no net moment, and the values are for another. The pairs that O bridges at over 140° are Ti–O–Ti at 3.81 Å (151°).", "This is the lowest state found from 17 collinear starts. The list's distances and energies, per Ti, are from rougher runs with fewer k-points, on the structure relaxed from parallel spins. With the two compared states relaxed and with the full k-points, the best other state (spins opposed in half of the pairs at 3.20 Å, none at 3.81 Å and half at 7.85 Å) lies 0.4 meV per Ti higher. The list leaves out further states, from −529 up.", "Started afresh as the opposed orders were, parallel spins lie at −531 meV per Ti too, with another filling of the orbitals. So the differences from parallel spins in the list aren't couplings of the spins, and the order is in doubt.", "The electrons with a U may settle in several states, and this is the lowest that a search found in this cell."]}}